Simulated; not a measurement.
{"material": "amorphous In₁₈Sb₅Te₄₆Se₃₁", "family": "selector and phase-change alloys", "design": {"base": "Te", "second": "Sb", "second_percent": 5, "third": "Se", "third_percent": 31, "fourth": "In", "fourth_percent": 18}, "nominal_atomic_percent": {"In": 18.0, "Sb": 5.0, "Se": 31.0, "Te": 46.0}, "method": "One cell of this glass, which learned potentials quenched from the melt and DFT then relaxed. One cell's values scatter about the glass's. The melts were cooled under a load, which was chosen to bring six trial glasses near their measured densities. So fast a quench leaves more disorder than a real glass has, and the composition may really crystallise or unmix. VASP then calculated the cells in r²SCAN+rVV10 at one k-point, without spin. A cell counts as relaxed if no force is over 0.15 eV/Å. A learned potential proposes how the ions follow a strain or a field, and directions in which it slides are pinned. That can leave one cell's modulus a fifth too high. The moduli are Voigt's averages, an upper bound. Neighbours are counted within 0.4 Å of the sum of their covalent radii but not across four-membered rings, and their means are over the atoms. The mean bond length averages each kind of bond's median. The formation energy is from the elements' crystals and molecules, whose runs had their own cutoff and k-meshes, with no correction. The electrons' responses are plain r²SCAN's. The spectrum is of independent electrons on a finer mesh, with the empty bands raised by HSE06's shift. Tauc's line is fitted where α is 100,000 to 400,000 per cm. The index is at 1550 nm, from that spectrum alone. The index leaves out the defects' absorption, below the Tauc gap or under 0.25 eV in r²SCAN. A nearly gapless cell's index can be a fifth from the others'.", "check_against_measurements": {"summary": "Against measurements on chalcogenide films and glasses, this method's mean error, and its root-mean-square error in a change, were: density 3% low and 4% (32 cases, and 1 with no value); Young's modulus 14% low and 20% (32 cases); index 7% high and 11% (18 cases); dielectric constant κ 4% high and 24% (8 cases, and 2 with no value); Tauc gap 22% low and 29% (27 cases). Over amorphous materials of all sorts, they were 1% high and 2% for 50 bond lengths, and 1% high and 13% for 53 coordination numbers. Between like materials the Tauc gap did no better than predicting no change. There were too few cases to judge dielectric constant κ. No formation energy or thermal conductivity was compared.", "properties": {"density": {"bar": "met", "least_change_taken_as_resolved": "10%"}, "Young's modulus": {"bar": "missed, with an error in a change of 20%, against a bar of 13% and 44% for predicting no change", "least_change_taken_as_resolved": "22%"}, "refractive index": {"bar": "missed, with an error in a change of 11%, against a bar of 3.5% and 22% for predicting no change", "least_change_taken_as_resolved": "13%"}, "mean bond length": {"bar": "missed, with an error in a change of 2.7% among films, against a bar of 2% and 22% for predicting no change", "least_change_taken_as_resolved": "4%"}, "mean coordination number": {"bar": "missed, with an error in a change of 13% (15% among films), against a bar of 10% and 69% for predicting no change", "least_change_taken_as_resolved": "17%"}}, "failed": {"Tauc gap, between like materials": "an error in a change of 29%, against a bar of 9% and 24% for predicting no change"}}, "atoms_in_the_cell": {"In": 19, "Sb": 5, "Se": 32, "Te": 47}, "density_g_per_cm3": 5.672, "youngs_modulus_gpa": 24.373, "mean_coordination": 3.049, "mean_bond_length_angstrom": 2.783, "formation_energy_ev_per_atom": -0.207, "bulk_modulus_gpa": 20.64, "shear_modulus_gpa": 9.351, "failures": [], "structure_from_the_learned_potential": {"cubic_cell_side_angstrom": 14.822, "positions_angstrom": {"In": [[8.301, 3.53, 12.339], [9.988, 10.063, 0.582], [9.536, 0.397, 14.182], [8.127, 13.472, 11.425], [9.211, 4.523, 9.087], [1.845, 11.971, 11.139], [6.562, 6.379, 10.68], [4.277, 4.841, 13.519], [14.707, 0.064, 10.563], [14.068, 3.546, 8.911], [11.47, 1.752, 11.36], [1.52, 5.158, 6.606], [11.268, 2.072, 2.181], [11.505, 12.931, 2.697], [12.693, 9.417, 3.219], [1.69, 8.943, 8.772], [2.944, 0.239, 13.514], [10.088, 0.719, 5.626], [0.354, 3.465, 12.582]], "Sb": [[2.881, 5.3, 9.98], [1.195, 11.638, 6.014], [5.239, 10.834, 9.973], [4.571, 2.043, 7.556], [3.198, 8.643, 12.512]], "Se": [[7.108, 5.783, 8.08], [2.022, 5.965, 12.444], [10.8, 4.638, 2.605], [12.791, 1.162, 9.042], [11.755, 14.7, 0.72], [8.996, 2.158, 10.153], [0.972, 9.344, 11.25], [12.348, 11.04, 1.043], [7.101, 0.391, 13.108], [10.491, 2.806, 13.691], [14.337, 12.542, 9.544], [14.048, 4.56, 14.772], [12.324, 1.521, 4.581], [0.307, 11.87, 13.381], [2.503, 0.762, 6.721], [2.553, 14.554, 10.988], [8.247, 11.918, 0.318], [8.094, 10.882, 11.935], [1.619, 2.951, 10.154], [3.993, 4.533, 7.089], [4.534, 8.058, 9.922], [2.564, 2.725, 14.117], [3.023, 11.453, 8.743], [10.619, 13.993, 11.961], [9.098, 5.884, 11.354], [4.266, 11.238, 12.353], [14.559, 3.395, 6.424], [0.686, 6.353, 8.846], [10.023, 8.258, 2.575], [9.623, 8.427, 13.487], [13.85, 1.076, 12.755], [14.381, 9.881, 7.424]], "Te": [[5.024, 3.756, 3.315], [13.512, 7.659, 13.614], [4.754, 10.316, 5.254], [6.121, 1.527, 5.166], [13.665, 7.769, 6.091], [3.343, 5.583, 1.445], [8.378, 1.29, 2.063], [7.5, 6.084, 0.791], [12.539, 7.6, 11.019], [11.111, 7.529, 7.791], [11.306, 11.06, 5.135], [14.16, 7.21, 2.203], [6.788, 3.563, 14.79], [5.981, 7.355, 13.36], [1.772, 9.443, 0.161], [7.686, 13.114, 7.182], [3.508, 8.035, 6.867], [8.956, 13.848, 3.628], [6.165, 13.822, 9.382], [8.899, 9.794, 4.385], [2.856, 1.28, 2.425], [8.217, 7.716, 6.51], [1.611, 7.399, 4.818], [12.779, 4.526, 11.125], [3.237, 12.56, 1.737], [5.434, 3.758, 11.069], [12.94, 5.277, 3.809], [10.188, 14.021, 7.939], [11.093, 6.717, 14.651], [0.259, 11.293, 3.423], [14.104, 13.5, 6.9], [0.938, 2.991, 3.37], [3.053, 14.192, 4.563], [7.388, 5.197, 3.623], [8.442, 9.859, 9.629], [13.814, 14.071, 3.901], [3.738, 8.305, 1.783], [12.134, 10.358, 11.556], [14.165, 2.375, 1.203], [5.133, 14.037, 0.114], [11.209, 4.776, 7.202], [5.819, 11.815, 3.06], [11.058, 10.725, 9.109], [8.398, 2.922, 6.007], [0.896, 13.72, 0.202], [6.135, 7.825, 4.455], [6.401, 10.123, 0.906]]}}, "structure_relaxed_by_dft": {"cubic_cell_side_angstrom": 14.907, "positions_angstrom": {"In": [[8.274, 3.373, 12.338], [10.093, 9.942, 0.723], [9.6, 0.288, 14.246], [8.146, 13.345, 11.552], [9.237, 4.509, 9.152], [1.779, 12.196, 11.225], [6.667, 6.425, 10.852], [4.282, 4.847, 13.647], [0.124, 0.479, 10.46], [13.9, 3.798, 8.91], [11.404, 1.44, 11.328], [1.572, 5.237, 6.569], [11.334, 2.079, 2.072], [11.503, 13.002, 2.739], [12.834, 9.498, 3.4], [1.71, 9.144, 8.8], [3.066, 0.219, 13.663], [10.046, 0.833, 5.604], [0.503, 3.501, 12.628]], "Sb": [[3.013, 5.469, 10.036], [1.145, 11.869, 6.077], [5.171, 10.906, 9.899], [4.513, 2.082, 7.595], [3.3, 8.771, 12.645]], "Se": [[7.111, 5.815, 8.211], [2.061, 5.986, 12.464], [10.827, 4.663, 2.494], [12.759, 1.36, 9.035], [11.842, 14.696, 0.694], [8.946, 2.077, 10.096], [1.076, 9.475, 11.344], [12.42, 11.043, 1.165], [7.168, 0.315, 13.097], [10.565, 2.701, 13.583], [14.436, 12.932, 9.731], [14.271, 4.667, 14.79], [12.316, 1.615, 4.561], [0.454, 11.938, 13.608], [2.378, 0.788, 6.949], [2.775, 14.655, 11.124], [8.399, 11.853, 0.308], [8.16, 10.761, 12.061], [1.355, 2.951, 10.084], [4.046, 4.578, 7.059], [4.469, 7.889, 10.032], [2.6, 2.721, 14.235], [2.955, 11.647, 8.774], [10.679, 13.848, 12.03], [9.172, 5.8, 11.468], [4.303, 11.303, 12.325], [14.602, 3.551, 6.429], [0.813, 6.477, 8.869], [10.139, 8.268, 2.841], [9.73, 8.247, 13.727], [13.897, 1.224, 12.692], [14.41, 10.016, 7.49]], "Te": [[4.921, 3.697, 3.254], [13.765, 8.004, 13.613], [4.744, 10.297, 5.31], [6.013, 1.434, 5.169], [13.792, 7.872, 6.154], [3.3, 5.573, 1.475], [8.415, 1.297, 1.972], [7.765, 5.898, 0.709], [13.191, 7.564, 10.812], [11.227, 7.588, 7.934], [11.351, 11.176, 5.247], [14.253, 7.278, 2.289], [6.845, 3.423, 14.897], [6.049, 7.352, 13.61], [1.995, 9.726, 0.182], [7.822, 12.969, 7.179], [3.528, 8.124, 6.917], [8.954, 13.985, 3.64], [6.239, 13.677, 9.384], [8.986, 9.835, 4.51], [2.771, 1.372, 2.589], [8.249, 7.713, 6.632], [1.591, 7.576, 4.83], [12.695, 4.806, 11.266], [3.379, 12.767, 1.928], [5.449, 3.793, 11.197], [12.929, 5.33, 3.783], [10.219, 14.148, 7.892], [11.546, 6.63, 14.524], [0.23, 11.442, 3.487], [14.098, 13.7, 6.957], [0.716, 3.02, 3.351], [3.029, 14.358, 4.748], [7.41, 5.155, 3.552], [8.258, 9.808, 9.695], [13.776, 14.235, 4.004], [3.855, 8.265, 1.832], [11.952, 10.028, 11.471], [14.175, 2.444, 1.058], [5.269, 14.109, 0.18], [11.259, 4.81, 7.287], [5.918, 11.85, 3.068], [10.905, 10.569, 9.012], [8.201, 3.013, 5.897], [0.953, 13.892, 0.257], [6.209, 7.891, 4.554], [6.478, 10.153, 0.922]]}}, "run_times": ["melt and quench on a learned NEP in LAMMPS, and an anneal on PET-MAD-S 1.6, 6 runs (97 to 103 atoms): 926 to 1,111 s each on 4 vCPUs (AMD EPYC).", "r²SCAN+rVV10 relaxation in VASP, 5 runs (97 to 103 atoms): 858 to 1,712 s each on 16 vCPUs (AMD EPYC, Intel Xeon).", "r²SCAN response to a field in VASP, with no result, 2 runs: 115 to 153 s each on 16 vCPUs (AMD EPYC).", "r²SCAN+rVV10 elastic constants in VASP, 5 runs (97 to 103 atoms): 907 to 2,093 s each on 16 vCPUs (AMD EPYC, Intel Xeon).", "HSE06 levels in VASP, 3 runs (97 to 103 atoms): 254 to 285 s each on 16 vCPUs (AMD EPYC, Intel Xeon).", "r²SCAN optical spectrum in VASP, 3 runs (97 to 103 atoms): 765 to 800 s each on 16 vCPUs (AMD EPYC).", "r²SCAN response to a field in VASP (103 atoms): 1,554 s on 16 vCPUs (Intel Xeon).", "r²SCAN+rVV10 force constants in VASP (103 atoms): 756 s on 16 vCPUs (AMD EPYC)."]}